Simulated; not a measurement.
{"series": "The ions of RhH2X, in the gas", "what_changes": "the ligand X", "about": "These values are gathered from the members' own records, and the series may have further members that aren't given here. A pair of members is compared in the methods that have both. The methods disagree on it if two put it in opposite orders, each by more than any stated margin, and it's otherwise too close to tell if one is within that margin. Signs are counted likewise. A percentage is null where the mean size is within the margin. Agreement between methods doesn't show that they're right.", "quantities": [{"quantity": "the vertical ionisation energy, in eV", "methods_and_checks": ["Single points in PySCF, in a triple-zeta basis with diffuse functions (quadruple zeta for CCSD(T)), on ωB97X-D3(BJ) structures, with a shared spin–orbit shift and, unless the value is vertical, zero-point energy. A member may never have been made. The check that follows covers only the members that are marked as within it. On 24 measured vertical ionisation energies of transition metals' compounds (d⁰ and d¹⁰ halides and oxides, metallocenes and two carbonyls), ωB97M-V is off by a mean of 0.22 eV (2.3%), which passes the limit of 5% that was set beforehand, as do its trends."], "members": [{"member": "RhH3 (X = H)", "ωB97M-V": 9.34, "PBE0-D3(BJ)": 9.34, "r²SCAN-D4": 9.39, "B2GP-PLYP-D3(BJ)": 9.44, "CCSD(T)": 9.44}, {"member": "RhH2F (X = F)", "note": "One start of RhH2F rearranged or fell apart, and ended 0.2 eV lower in the search's def2-SVP. The values are for the intact form.", "ωB97M-V": 10.07, "PBE0-D3(BJ)": 9.95, "r²SCAN-D4": 9.82, "B2GP-PLYP-D3(BJ)": 10.05, "CCSD(T)": 10.03}, {"member": "RhH2Cl (X = Cl)", "note": "One start of RhH2Cl rearranged or fell apart, and ended 0.2 eV lower in the search's def2-SVP. The values are for the intact form.", "ωB97M-V": 9.56, "PBE0-D3(BJ)": 9.41, "r²SCAN-D4": 9.28, "B2GP-PLYP-D3(BJ)": 9.51, "CCSD(T)": 9.49}], "agreement": {"margin": 0.05, "all methods": {"on_each_member's_sign": {"agree": 3, "disagree": 0}, "on_each_pair's_order": {"agree": 2, "disagree": 1}}, "PBE0-D3(BJ) against ωB97M-V": {"on_each_member's_sign": {"agree": 3, "disagree": 0}, "on_each_pair's_order": {"agree": 3, "disagree": 0}, "mean_difference": -0.09, "mean_absolute_difference_as_percent_of_the_mean_size": 0.9, "mean_absolute_difference_in_changes_between_members_as_percent_of_their_mean_size": 20.5}, "r²SCAN-D4 against ωB97M-V": {"on_each_member's_sign": {"agree": 3, "disagree": 0}, "on_each_pair's_order": {"agree": 2, "disagree": 1}, "mean_difference": -0.16, "mean_absolute_difference_as_percent_of_the_mean_size": 2.0, "mean_absolute_difference_in_changes_between_members_as_percent_of_their_mean_size": 45.2}, "B2GP-PLYP-D3(BJ) against ωB97M-V": {"on_each_member's_sign": {"agree": 3, "disagree": 0}, "on_each_pair's_order": {"agree": 3, "disagree": 0}, "mean_difference": 0.01, "mean_absolute_difference_as_percent_of_the_mean_size": 0.6, "mean_absolute_difference_in_changes_between_members_as_percent_of_their_mean_size": 20.5}, "CCSD(T) against ωB97M-V": {"on_each_member's_sign": {"agree": 3, "disagree": 0}, "on_each_pair's_order": {"agree": 2, "disagree": 0, "too_close_to_tell": 1}, "mean_difference": -0.00333, "mean_absolute_difference_as_percent_of_the_mean_size": 0.7, "mean_absolute_difference_in_changes_between_members_as_percent_of_their_mean_size": 23.3}}}, {"quantity": "the adiabatic ionisation energy, in eV", "methods_and_checks": ["Single points in PySCF, in a triple-zeta basis with diffuse functions (quadruple zeta for CCSD(T)), on ωB97X-D3(BJ) structures, with a shared spin–orbit shift and, unless the value is vertical, zero-point energy. A member may never have been made. Each ion has the lowest form that any start reached. Other isomers weren't searched for, and may lie lower. The check that follows covers only the members that are marked as within it. On 23 measured adiabatic ionisation energies of transition metals' compounds (small oxides, carbonyls, Cp compounds and three monofluorides), ωB97M-V is off by a mean of 0.22 eV (2.9%), which passes the limit of 5% that was set beforehand, as do its trends."], "members": [{"member": "RhH3 (X = H)", "note": "RhH3⁺ has 1 new H–H contact at a bonding distance (0.85 Å). So this value isn't comparable with an intact ion's.", "ωB97M-V": 8.38, "PBE0-D3(BJ)": 8.48, "r²SCAN-D4": 8.72, "B2GP-PLYP-D3(BJ)": 8.6, "CCSD(T)": 8.6}, {"member": "RhH2F (X = F)", "note": "RhH2F⁺ has 1 new H–H contact at a bonding distance (0.79 Å). So this value isn't comparable with an intact ion's. One start of RhH2F rearranged or fell apart, and ended 0.2 eV lower in the search's def2-SVP. The values are for the intact form. The doublet of RhH2F⁺ lies too close to its quartet to be sure of its spin.", "ωB97M-V": 9.3, "PBE0-D3(BJ)": 9.26, "r²SCAN-D4": 9.43, "B2GP-PLYP-D3(BJ)": 9.38, "CCSD(T)": 9.47}, {"member": "RhH2Cl (X = Cl)", "note": "RhH2Cl⁺ has 1 new H–H contact at a bonding distance (0.89 Å). So this value isn't comparable with an intact ion's. The methods disagree on the spin of RhH2Cl⁺: the quartet is lower in B2GP-PLYP-D3(BJ), by up to 0.05 eV. The relaxed RhH2Cl⁺ is taken as the doublet in every method. One start of RhH2Cl rearranged or fell apart, and ended 0.2 eV lower in the search's def2-SVP. The values are for the intact form. Its own record has more doubts.", "ωB97M-V": 9.19, "PBE0-D3(BJ)": 9.16, "r²SCAN-D4": 9.24, "B2GP-PLYP-D3(BJ)": 9.38, "CCSD(T)": 9.33}], "agreement": {"margin": 0.05, "all methods": {"on_each_member's_sign": {"agree": 3, "disagree": 0}, "on_each_pair's_order": {"agree": 2, "disagree": 0, "too_close_to_tell": 1}}, "PBE0-D3(BJ) against ωB97M-V": {"on_each_member's_sign": {"agree": 3, "disagree": 0}, "on_each_pair's_order": {"agree": 3, "disagree": 0}, "mean_difference": 0.01, "mean_absolute_difference_as_percent_of_the_mean_size": 0.6, "mean_absolute_difference_in_changes_between_members_as_percent_of_their_mean_size": 15.2}, "r²SCAN-D4 against ωB97M-V": {"on_each_member's_sign": {"agree": 3, "disagree": 0}, "on_each_pair's_order": {"agree": 3, "disagree": 0}, "mean_difference": 0.173, "mean_absolute_difference_as_percent_of_the_mean_size": 1.9, "mean_absolute_difference_in_changes_between_members_as_percent_of_their_mean_size": 31.5}, "B2GP-PLYP-D3(BJ) against ωB97M-V": {"on_each_member's_sign": {"agree": 3, "disagree": 0}, "on_each_pair's_order": {"agree": 2, "disagree": 0, "too_close_to_tell": 1}, "mean_difference": 0.163, "mean_absolute_difference_as_percent_of_the_mean_size": 1.8, "mean_absolute_difference_in_changes_between_members_as_percent_of_their_mean_size": 15.2}, "CCSD(T) against ωB97M-V": {"on_each_member's_sign": {"agree": 3, "disagree": 0}, "on_each_pair's_order": {"agree": 3, "disagree": 0}, "mean_difference": 0.177, "mean_absolute_difference_as_percent_of_the_mean_size": 2.0, "mean_absolute_difference_in_changes_between_members_as_percent_of_their_mean_size": 8.7}}}, {"quantity": "the adiabatic electron affinity, in eV", "methods_and_checks": ["Single points in PySCF, in a triple-zeta basis with diffuse functions (quadruple zeta for CCSD(T)), on ωB97X-D3(BJ) structures, with a shared spin–orbit shift and, unless the value is vertical, zero-point energy. A member may never have been made. Each ion has the lowest form that any start reached. Other isomers weren't searched for, and may lie lower. The check that follows covers only the members that are marked as within it. On 36 measured adiabatic electron affinities of transition metals' compounds (mostly oxides and carbonyls, with only two halides), ωB97M-V is off by a mean of 0.20 eV (9.8%), which passes the limit of 12% that was set beforehand, as do its trends."], "members": [{"member": "RhH3 (X = H)", "ωB97M-V": 0.56, "PBE0-D3(BJ)": 0.5, "r²SCAN-D4": 0.45, "B2GP-PLYP-D3(BJ)": 0.32, "CCSD(T)": 0.4}, {"member": "RhH2F (X = F)", "note": "One start of RhH2F rearranged or fell apart, and ended 0.2 eV lower in the search's def2-SVP. The values are for the intact form.", "ωB97M-V": 2.21, "PBE0-D3(BJ)": 2.2, "r²SCAN-D4": 2.15, "B2GP-PLYP-D3(BJ)": 2.27, "CCSD(T)": 2.26}, {"member": "RhH2Cl (X = Cl)", "note": "One start of RhH2Cl rearranged or fell apart, and ended 0.2 eV lower in the search's def2-SVP. The values are for the intact form.", "ωB97M-V": 2.44, "PBE0-D3(BJ)": 2.38, "r²SCAN-D4": 2.33, "B2GP-PLYP-D3(BJ)": 2.38, "CCSD(T)": 2.42}], "agreement": {"margin": 0.05, "all methods": {"on_each_member's_sign": {"agree": 3, "disagree": 0}, "on_each_pair's_order": {"agree": 3, "disagree": 0}}, "PBE0-D3(BJ) against ωB97M-V": {"on_each_member's_sign": {"agree": 3, "disagree": 0}, "on_each_pair's_order": {"agree": 3, "disagree": 0}, "mean_difference": -0.0433, "mean_absolute_difference_as_percent_of_the_mean_size": 2.5, "mean_absolute_difference_in_changes_between_members_as_percent_of_their_mean_size": 2.7}, "r²SCAN-D4 against ωB97M-V": {"on_each_member's_sign": {"agree": 3, "disagree": 0}, "on_each_pair's_order": {"agree": 3, "disagree": 0}, "mean_difference": -0.0933, "mean_absolute_difference_as_percent_of_the_mean_size": 5.4, "mean_absolute_difference_in_changes_between_members_as_percent_of_their_mean_size": 2.7}, "B2GP-PLYP-D3(BJ) against ωB97M-V": {"on_each_member's_sign": {"agree": 3, "disagree": 0}, "on_each_pair's_order": {"agree": 3, "disagree": 0}, "mean_difference": -0.08, "mean_absolute_difference_as_percent_of_the_mean_size": 6.9, "mean_absolute_difference_in_changes_between_members_as_percent_of_their_mean_size": 16.0}, "CCSD(T) against ωB97M-V": {"on_each_member's_sign": {"agree": 3, "disagree": 0}, "on_each_pair's_order": {"agree": 3, "disagree": 0}, "mean_difference": -0.0433, "mean_absolute_difference_as_percent_of_the_mean_size": 4.4, "mean_absolute_difference_in_changes_between_members_as_percent_of_their_mean_size": 11.2}}}, {"quantity": "the peak of the total cross section for ionisation by electrons, in Å²", "methods_and_checks": ["The binary-encounter-Bethe (BEB) model, on PySCF's Hartree–Fock orbitals with its threshold moved to DFT's ionisation energy, or on G₀W₀'s levels from ωB97X-D3(BJ). Both have core potentials beyond Ne. On 1 measured peak cross section of a transition metal's compound, BEB on Hartree–Fock's levels is off by 0.30 Å² (2.0%), but that is too few to judge."], "members": [{"member": "RhH3 (X = H)", "BEB on Hartree–Fock's levels": 7.76, "BEB on G₀W₀'s levels": 8.48}, {"member": "RhH2F (X = F)", "note": "One start of RhH2F rearranged or fell apart, and ended 0.2 eV lower in the search's def2-SVP. The values are for the intact form.", "BEB on Hartree–Fock's levels": 7.02, "BEB on G₀W₀'s levels": 8.36}, {"member": "RhH2Cl (X = Cl)", "note": "One start of RhH2Cl rearranged or fell apart, and ended 0.2 eV lower in the search's def2-SVP. The values are for the intact form.", "BEB on Hartree–Fock's levels": 9.73, "BEB on G₀W₀'s levels": 10.9}], "agreement": {"BEB on G₀W₀'s levels against BEB on Hartree–Fock's levels": {"on_each_member's_sign": {"agree": 3, "disagree": 0}, "on_each_pair's_order": {"agree": 3, "disagree": 0}, "mean_difference": 1.08, "mean_absolute_difference_as_percent_of_the_mean_size": 13.2, "mean_absolute_difference_in_changes_between_members_as_percent_of_their_mean_size": 22.9}}}, {"quantity": "the mean static electronic polarisability, in Å³", "methods_and_checks": ["ωB97M-V without its VV10 term, in PySCF, with all electrons in x2c-TZVPPall and diffuse functions. The polarisability is the electronic part alone, from the dipole in small static fields. The check that follows covers only the members that are marked as within it. On 16 measured polarisabilities (of hydrides, halides, three metallocenes and OsO4), ωB97M-V is off by a mean of 0.31 Å³ (3.6%), which passes the limit of 6% that was set beforehand, as do its trends."], "members": [{"member": "RhH3 (X = H)", "ωB97M-V": 5.37}, {"member": "RhH2F (X = F)", "note": "One start of RhH2F rearranged or fell apart, and ended 0.2 eV lower in the search's def2-SVP. The values are for the intact form.", "ωB97M-V": 5.26}, {"member": "RhH2Cl (X = Cl)", "note": "One start of RhH2Cl rearranged or fell apart, and ended 0.2 eV lower in the search's def2-SVP. The values are for the intact form.", "ωB97M-V": 7.58}]}]}